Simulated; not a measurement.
{"formula": "Ca3BiSb", "space_group": "Pmmn", "property": "orbital make-up of the electronic states", "method": {"name": "r²SCAN+rVV10, with Löwdin's projections of the states", "program": "our DFT code", "known_error": "In our tests on 61 crystals, our DFT code and VASP agreed within 0.05 eV on a centre and 1 point on a share nine times in ten, but another choice of orbitals often changes a share by 10 to 60% of itself, and typically moves a centre by 0.1 eV, or by 0.3 for an early metal's d and 0.7 for a metal's p."}, "notes": ["Our DFT code projects the states on free atoms' orbitals, made orthogonal by Löwdin's method, and our own script averages over energy, so counts and shares are approximate.", "A shell's centre is the mean energy of the middle 80% of its filled states, over all its element's atoms, and its marks are the means around their 10% and 90% points. Its count includes its share of the bonds, so a formally empty shell has one too.", "Energies are from the valence-band top, and states are counted down to −17 eV. A shell may have gaps between its marks, so its centre is a mean and needn't be a level. Weight in a distant band can pull a mark far out, and the centre too.", "The shares of the highest filled and the lowest empty state are means over any states that are degenerate with them. Those within 0.3 eV can differ, since a flatter band nearby can outweigh that state.", "The rest of the states lies in shells that aren't named, such as most elements' outer s, or in no orbital, as between the atoms. Most metals' empty p shells aren't projected on, so their neighbours' counts and shares take in part of that weight.", "The empty d shell of Ca is projected on for the shares, and not for the counts.", "The d shell of Ca is wide enough to take in part of the neighbours' states, so its weight in the filled states can be too high.", "These states are calculated without spin–orbit coupling, which would split Bi 6p and Sb 5p.", "The remaining notes are on the crystal's structure and ground state.", "Without spin–orbit coupling, the gap in r²SCAN+rVV10 of a compound of Pb, Bi or Po can be far wider than the real one, as it is in PbTe and Bi₂Te₃.", "With spin–orbit coupling a gap in r²SCAN+rVV10 is usually too narrow, so it needn't be nearer the real one than the gap without."], "values": {"filled_shells": {"Bi 6s": {"electrons_per_atom": 1.8, "centre_eV": -10.12, "lower_mark_eV": -10.3, "upper_mark_eV": -9.5}, "Bi 6p": {"electrons_per_atom": 4.9, "centre_eV": -1.49, "lower_mark_eV": -2.8, "upper_mark_eV": -0.7}, "Sb 5s": {"electrons_per_atom": 1.8, "centre_eV": -8.65, "lower_mark_eV": -8.8, "upper_mark_eV": -7.8}, "Sb 5p": {"electrons_per_atom": 5.0, "centre_eV": -1.72, "lower_mark_eV": -2.8, "upper_mark_eV": -0.8}}, "shares_within_0.3_eV_of_the_valence_band_top_percent": {"Bi 6p": 40, "Sb 5p": 34, "Ca 3d": 23, "the rest": 3}, "shares_within_0.3_eV_of_the_conduction_band_bottom_percent": {"Ca 3d": 71, "Sb 5p": 3, "Bi 6p": 1, "the rest": 24}, "shares_of_the_highest_filled_state_percent": {"Sb 5p": 38, "Bi 6p": 37, "Ca 3d": 22, "the rest": 2}, "shares_of_the_lowest_empty_state_percent": {"Ca 3d": 67, "Sb 5p": 3, "the rest": 30}}, "structure": {"origin_choice": 2, "cell": {"a": 4.706, "b": 7.545, "c": 9.397}, "sites": [["Ca", "2a", 0.25, 0.25, 0.0648], ["Ca", "4e", 0.25, 0.0154, 0.6735], ["Bi", "2b", 0.25, 0.75, 0.1477], ["Sb", "2a", 0.25, 0.25, 0.3949]], "relaxed_in": "r²SCAN+rVV10", "starting_structure": "a calculated one from the Alexandria database"}, "ground_state": {"method": "r²SCAN+rVV10", "program": "our DFT code", "energy_above_hull_meV_per_atom": 23, "magnetic_order": "none"}, "run_times": {"this_property": ["Our DFT code, r²SCAN+rVV10 single point with density of states, 2 runs (10 atoms, 72 k-points, 576-point k-mesh for the density of states): 19 to 29 s each on 16 vCPUs (AMD EPYC).", "Of these, the runs added for the analysis of the shells (methods run: r²SCAN+rVV10) used 5.1 vCPU-minutes.", "Of these, the runs added for the analysis of the band edges (methods run: r²SCAN+rVV10) used 7.7 vCPU-minutes.", "A calculation may also rest on runs that weren't added for it."]}}